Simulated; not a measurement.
{"formula": "ZrO2", "space_group": "P2_1/c", "property": "relaxed structure and ground state", "method": {"name": "r²SCAN", "program": "VASP 6.6.1", "in_general": "The crystal is relaxed with density functional theory in VASP, a plane-wave PAW code, using r²SCAN, a meta-GGA functional, with spin. DFT starts from a learned potential's guess (PET-MAD or PET-OMat) where that lies near the starting structure, and from the starting structure too where the guess goes far. A few collinear magnetic orders are tried wherever a moment survives, and the relaxation keeps the starting symmetry unless such an order lowers it. All this is at 0 K, for perfectly ordered crystals, without zero-point energy, spin–orbit coupling, a Hubbard U or long-range dispersion forces. VASP gives the energies, forces and stresses, and our own optimiser moves the atoms and the cell, with the stress corrected for the finite cutoff."}, "structure": {"cell": {"a": 5.154, "b": 5.226, "c": 5.331, "beta": 99.41}, "sites": [["Zr", "4e", 0.2239, 0.042, 0.2903], ["O", "4e", 0.0503, 0.7427, 0.5221], ["O", "4e", 0.4311, 0.1671, 0.6554]], "relaxed_in": "r²SCAN", "starting_structure": "a measured one from the Crystallography Open Database", "before_relaxation": {"space_group": "P2_1/c", "cell": {"a": 5.148, "b": 5.21, "c": 5.316, "beta": 99.21}, "sites": [["Zr", "4e", 0.2247, 0.0399, 0.2909], ["O", "4e", 0.051, 0.7401, 0.522], ["O", "4e", 0.432, 0.171, 0.658]]}}, "values": {"volume_Å3_per_atom": 11.8, "density_g_per_cm3": 5.78, "formation_energy_eV_per_atom": -3.753, "cohesive_energy_eV_per_atom": 7.52, "band_gap_eV": 4.14, "least_direct_gap_eV": 4.18, "magnetic_order": "none"}, "measured": ["Measured at 298 K: a = 5.148 Å, b = 5.210 Å, c = 5.316 Å and β = 99.21° (Suzuki-Muresan et al., Journal of Applied Crystallography, 2010; COD 2300296). The relaxed volume is 0.7% larger. In the measured cell, the relaxed fractional coordinates put every atom within 0.03 Å of its measured place."], "notes_on_the_results": {"notes": ["Relaxed ZrO₂: space group P2_1/c, 12 atoms in the primitive cell, 11.80 Å³ per atom, 5.78 g/cm³", "Neighbours: Zr has 7 O at 2.05 to 2.27 Å. O1 has 4 Zr at 2.15 to 2.27 Å. O2 has 3 Zr (1 at 2.05, 1 at 2.07 and 1 at 2.16 Å). The shortest Zr–Zr distance is 3.35 Å.", "Formation energy: −3.753 eV per atom, from ω-Zr (space group P6/mmm, lower in r²SCAN than its usual form) and O₂ molecules.", "Magnetism: no moments survive from a start with parallel spins.", "Band gap (r²SCAN): 4.14 eV, indirect, from Γ to the zone-boundary point k = (0.5, 0, 0). The least direct gap is 4.18 eV, at a point near k = (0.45, 0, 0.14). Here k is in the reciprocal axes of the conventional cell."]}, "run_times": {"this_calculation": ["VASP, r²SCAN single point, 2 runs (12 atoms): 2.5 min (144 k-points) and 3.1 min (36 k-points, spin-polarised, light settings) on 4 vCPUs (AMD EPYC).", "The learned potential PET-OMat, finite-difference Hessian to precondition DFT's relaxation (12 atoms): 13 s on 4 vCPUs (AMD EPYC).", "VASP, r²SCAN relaxation (12 atoms, 36 k-points, 2 steps): 2.0 min on 4 vCPUs (AMD EPYC).", "VASP, r²SCAN single point with band energies (12 atoms, 72 k-points, bands at 189 k-points): 3.5 min on 16 vCPUs (Intel Xeon).", "Together these used 87 vCPU-minutes."]}}